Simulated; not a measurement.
{"formula": "CaPtSn3", "space_group": "I4mm", "property": "optical response and colour of a metal", "method": {"name": "r²SCAN", "program": "dft", "known_error": "In our tests on 21 metals, its reflectance near 633 nm missed the measured one by 4 percentage points in the median, but by 19 to 28 in copper, TiN and AuAl₂, and in an earlier test by 38 in VN."}, "notes": ["The spectrum is that of independent particles, without local fields or spin–orbit coupling. The free electrons' damping isn't calculated, but taken as 0.1 eV. The transitions between bands are smeared by 0.1 eV, and their lifetimes, which would smooth peaks and dips, are left out.", "A reflectance is a flat surface's at normal incidence, and the colour is that of its mirror reflection in daylight. They and ε are means over polarisations. The film is free-standing and has that mean ε, and the sunlight is AM1.5G. The sphere is far smaller than the wavelength, and a value for a range is a mean over photon energy. The dip is the lowest clear local minimum from 390 to 750 nm, and its place is only rough.", "The lowest plasmon is taken as the first energy at which ε₁ rises through zero with an ε₂ under 2, or under 5 if that zero is sharp. The strongest peak of energy loss can lie far higher. Over 8 eV ε₁ often grazes zero, so the plasmon can be many eV wide, and another zero could have counted. Its energy hasn't been tested against measurement.", "The remaining notes are on the crystal's structure and ground state.", "r²SCAN puts grey tin, the reference for Sn, about 0.1 eV per atom too far below white tin, the metal (against the real difference in Mehl et al., arXiv:2010.07168). So a metal's formation energy can be about 0.1 eV too high for each Sn atom, as our fit to measured intermetallics also finds, with a wide scatter. That changes its energy above the hull only where elemental Sn is a competing phase."], "structure": {"cell": {"a": 4.752, "c": 11.318}, "sites": [["Ca", "2a", 0, 0, 0], ["Pt", "2a", 0, 0, 0.3603], ["Sn", "2a", 0, 0, 0.5872], ["Sn", "4b", 0, 0.5, 0.2531]], "relaxed_in": "r²SCAN", "starting_structure": "a guess, made by putting other elements into another crystal's structure, and relaxing or resizing it with learned potentials"}, "values": {"unscreened_plasma_energy_of_free_electrons_eV": 3.98, "least_unscreened_plasma_energy_over_polarisations_eV": 3.79, "polarisation_of_plasmon_and_onset": "none, as they are those of the mean ε", "lowest_plasmon_eV": 12.9, "interband_onset_eV": null, "reflectance_percent": {"450 nm": 60, "550 nm": 58, "633 nm": 57, "650 nm": 56}, "permittivity_at_633_nm": {"ε1": 1.3, "ε2": 25}, "dip_in_reflectance": {"wavelength_nm": 700, "reflectance_percent": 54}, "interband_ε2": {"0.5 eV": 51, "0.75 eV": 54, "1 eV": 41, "1.25 eV": 28, "1.5 eV": 22, "2 eV": 25, "3 eV": 15, "5 eV": 6.2}, "colour_CIELAB": {"L*": 81, "a*": 0, "b*": -2, "C*": 2}, "sunlight_absorbed_by_an_opaque_piece_percent": 39, "daylight_through_a_10_nm_film_percent": 18, "width_of_hyperbolic_range_eV": 0.0, "absorption_of_a_small_sphere_in_water_um2_per_um3": {"400 to 700 nm": 13, "700 to 1350 nm": 4.9}, "mean_interband_ε2_from_800_to_2500_nm": 40}, "ground_state": {"method": "r²SCAN", "program": "dft", "energy_above_hull_meV_per_atom": 86, "magnetic_order": "none"}, "notes_on_the_results": {"notes": ["The free electrons' plasma energy is 3.98 eV (4.1 across c and 3.8 along c). The mean ε₁ first rises through zero at 1.54 eV, but with an ε₂ of 22 that is too damped to count as a plasmon. The lowest zero that is sharp, or has little loss, is the plasmon at 12.90 eV.", "Up to 8 eV, the mean ε₂ of the transitions between bands has a local peak of 57 at 0.6 eV. It is already over 1 at 0.3 eV, the lowest energy that is looked at, so no onset is given. A clear window, in which it stays under 1 just above the plasmon, is looked for only where the plasmon lies under 5 eV.", "At 633 nm, by axis, ε is −0.37 + 23i across c and 4.6 + 30i along c.", "The absorption of a small sphere of it in water has no strong, clear peak between 0.5 and 5 eV, but rises to 85 μm² per μm³ by 5 eV. The sphere's plasmon needs ε₁ near −3.5 and a small ε₂.", "From 0.69 eV to 1.74 eV, ε₁ is negative for one polarisation and positive for another, and that is the widest of several such stretches. But to count as hyperbolic it has to be larger in size than ε₂ in both, and no such range is 0.05 eV wide. Within that stretch it comes nearest at 1.24 eV, where ε is −17 + 31i across c and 15 + 27i along c."]}, "run_times": {"this_property": ["r²SCAN single point with independent-particle optics (5 atoms, 512 k-points, 82 bands, k·p interpolation between the k-points): 71 s on 4 vCPUs (AMD EPYC)."]}}